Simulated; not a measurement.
{"formula": "Ba2LuOsO6", "space_group": "Fm-3m", "property": "altermagnetism and spin splitting", "method": {"name": "r²SCAN", "program": "dft", "known_error": "Its classing of a given order agreed with a second analysis for all 137 antiferromagnets in our tests, so it is as sure as the calculated order and structure."}, "notes": ["These values belong to the calculated collinear order, which may well not be the real one, and another order would have others.", "The values leave out spin–orbit coupling.", "The remaining notes are on the crystal's structure and ground state.", "The magnetic orders were compared without spin–orbit coupling, which is strong on Os, and can change which is lowest.", "r²SCAN can choose the wrong magnetic order, or give one to a crystal that really has none."], "caution": "The crystal's structure or ground state is in some doubt; see the notes after the results.", "values": {"is_altermagnet": false, "largest_spin_moment_within_a_sphere_μB": 1.33}, "structure": {"cell": {"a": 8.3}, "sites": [["Ba", "8c", 0.25, 0.25, 0.25], ["Lu", "4a", 0, 0, 0], ["Os", "4b", 0.5, 0.5, 0.5], ["O", "24e", 0.2629, 0, 0]], "relaxed_in": "r²SCAN", "starting_structure": "a calculated one from the Alexandria database"}, "ground_state": {"method": "r²SCAN", "program": "dft", "energy_above_hull_meV_per_atom": 0, "magnetic_order": "antiferromagnetic"}, "notes_on_the_results": {"notes": ["In the calculated order, spins are opposed in 2/3 of the Os–Os pairs at 5.87 Å and in none at 8.30 Å. The real crystal's pattern can be another.", "It isn't an altermagnet, since a translation takes one spin's atoms to the other's, which makes the two spins' bands the same at every k-point. None of the orders that were searched is one.", "The remaining notes are on the crystal's structure and ground state.", "Without a U, the gap in r²SCAN of a compound with moments on an open d shell can be several times too narrow."]}}